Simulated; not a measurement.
{"formula": "Zn2NBr", "space_group": "Pna2_1", "property": "Seebeck coefficient against doping and temperature", "of": {"carriers": "electrons"}, "method": {"name": "Boltzmann equation at a constant relaxation time, on HSE06's bands with spin–orbit coupling, as our own script fitted them to its levels and r²SCAN's", "program": "The DFT code and BoltzTraP2 26.3.1", "known_error": "In our only tests with gaps over 1 eV in r²SCAN, on three oxides and TiCoSb, whose gaps reach 2.2 eV, it fell short of all 14 measured coefficients, typically by a third."}, "notes": ["BoltzTraP2 interpolated the bands from 142 k-points that symmetry leaves distinct, and misses further points near the edges by about 3 meV.", "Each mass is that of one parabolic band with as many electrons and the same conductivity or Seebeck coefficient.", "The values without an axis are for grains of all orientations side by side.", "While one sign of carrier conducts, the coefficient depends on how the relaxation time changes with energy, and not on its length. The second set of values has scattering in proportion to the density of states, which in doped crystals missed measurements by more, nearly always falling short, and sometimes had the wrong sign.", "The highest power factor is sought among the dopings of 10¹⁷ to 10²¹ per cm³ that give the coefficient the carriers' own sign, and leave the Fermi level within 0.5 eV of the gap.", "Doping only moves the Fermi level in the static crystal's bands, which is crude at 10²¹ per cm³. Phonon drag and polarons are left out, and whether the crystal can be so doped or so heated isn't calculated.", "The remaining notes are on the crystal's structure and ground state.", "The gap in r²SCAN is typically 20 to 30% too narrow, by our tests."], "caution": "Some of these results are doubtful; see the notes after them.", "structure": {"cell": {"a": 6.207, "b": 7.639, "c": 6.087}, "sites": [["Zn", "4a", 0.0076, 0.0118, 0], ["Zn", "4a", 0.1252, 0.6789, 0.2236], ["N", "4a", 0.0726, 0.1275, 0.7384], ["Br", "4a", 0.0845, 0.6156, 0.7423]], "relaxed_in": "r²SCAN", "starting_structure": "a calculated one from the Materials Project"}, "values": {"net_doping_per_cm3": [1e+18, 1e+19, 1e+20, 1e+21], "seebeck_coefficient_microvolt_per_K": {"300 K": [-310, -133, -35, null], "600 K": [-400, -210, -69, null], "900 K": [-454, -261, -99, null]}, "seebeck_coefficient_with_scattering_by_density_of_states_microvolt_per_K": {"300 K": [-262, -96, -18, null], "600 K": [-350, -164, -39, null], "900 K": [-402, -210, -60, null]}, "seebeck_coefficient_by_axis_microvolt_per_K": {"a": {"300 K": [-310, -133, -35, null], "600 K": [-400, -210, -68, null], "900 K": [-454, -260, -99, null]}, "b": {"300 K": [-310, -133, -35, null], "600 K": [-400, -210, -68, null], "900 K": [-454, -260, -99, null]}, "c": {"300 K": [-311, -134, -35, null], "600 K": [-401, -211, -69, null], "900 K": [-455, -261, -100, null]}}, "conductivity_over_relaxation_time_1e18_per_ohm_m_s": {"300 K": [0.12, 1.1, 10, null], "600 K": [0.11, 1.1, 9.9, null], "900 K": [0.11, 1.1, 9.7, null]}, "conductivity_over_relaxation_time_by_axis_1e18_per_ohm_m_s": {"a": {"300 K": [0.11, 1.1, 9.4, null], "600 K": [0.1, 1.0, 9.3, null], "900 K": [0.1, 1.0, 9.1, null]}, "b": {"300 K": [0.12, 1.2, 10, null], "600 K": [0.11, 1.1, 10, null], "900 K": [0.11, 1.1, 9.9, null]}, "c": {"300 K": [0.12, 1.2, 10, null], "600 K": [0.11, 1.1, 10, null], "900 K": [0.11, 1.1, 10, null]}}, "fermi_level_above_the_conduction_band_bottom_eV": {"300 K": [-0.02, 0.06, 0.3, null], "600 K": [-0.11, 0.03, 0.29, null], "900 K": [-0.21, -0.02, 0.28, null]}, "conductivity_mass_in_electron_masses": {"300 K": [0.24, 0.25, 0.28, null], "600 K": [0.25, 0.26, 0.29, null], "900 K": [0.26, 0.27, 0.29, null]}, "seebeck_mass_in_electron_masses": {"300 K": [0.24, 0.24, 0.25, null], "600 K": [0.24, 0.24, 0.25, null], "900 K": [0.25, 0.25, 0.26, null]}, "highest_power_factor_over_relaxation_time_1e10_W_per_m_K2_s": {"300 K": 2.0, "600 K": 5.6, "900 K": 10}, "doping_at_that_power_factor_per_cm3": {"300 K": 1e+19, "600 K": 3e+19, "900 K": 5e+19}, "seebeck_coefficient_at_that_power_factor_microvolt_per_K": {"300 K": -131, "600 K": -131, "900 K": -135}, "gap_of_these_bands_eV": 3.34}, "ground_state": {"method": "r²SCAN", "program": "dft", "energy_above_hull_meV_per_atom": 0, "magnetic_order": "none"}, "notes_on_the_results": {"notes": ["The bands are r²SCAN's, corrected by a fit to HSE06's own levels at 38 k-points. Near the edges the fit misses a point that is left out of it by about 7 meV, on average.", "The bands have a gap of 3.34 eV, against a gap of 2.51 eV in r²SCAN with spin–orbit coupling.", "Within 0.3 eV of their bottom, the conduction bands have minima at Γ (one valley). Near the valence band's top the fit misses one of HSE06's own levels by 31 meV.", "A null Seebeck coefficient at one doping is where the Fermi level would lie over 0.5 eV beyond the gap, which wasn't calculated."]}, "run_times": {"this_property": ["r²SCAN+SOC single point with band energies, 6 runs (16 atoms, 36 k-points): from 22 s (bands at 26 k-points) to 65 s (bands at 72 k-points) on 16 vCPUs (Intel Xeon), summing to 3.9 min.", "Gaussian-process model of a hybrid's correction to the bands, 3 runs: 1 s each on 4 vCPUs (AMD EPYC), summing to 3 s.", "HSE06+SOC single point with band energies, 4 runs (16 atoms, 3×3×3 k-mesh, light settings): from 2.5 min (bands at 6 k-points) to 3.7 min (bands at 9 k-points) on 32 vCPUs (Intel Xeon), summing to 12 min.", "BoltzTraP2, band interpolation and Boltzmann transport (16 atoms, 26 bands, 142 irreducible k-points): 7 s on 4 vCPUs (AMD EPYC).", "BoltzTraP2, band interpolation and search for valleys (16 atoms, 26 bands, 142 irreducible k-points): 3 s on 4 vCPUs (AMD EPYC).", "Together these used 7.5 vCPU-hours."]}}